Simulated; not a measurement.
{"formula": "Sr2AgGe2Si", "space_group": "Fmmm", "property": "electric field gradients and quadrupole couplings", "method": {"name": "r²SCAN", "program": "dft", "known_error": "In our tests on 74 crystals, 83 quadrupole couplings of various elements lay typically 10% from the measured ones, and within 25% four times in five, though small ones can be far off."}, "notes": ["The gradients are for atoms at rest. Vzz is the tensor's principal value of largest size. A coupling is the size of eQVzz/h, for the isotope's tabulated quadrupole moment Q (Stone, IAEA, INDC(NDS)-0833, 2021). A site's number counts its element's sites in the structure's order."], "caution": "Some of these results are doubtful; see the notes after them.", "structure": {"cell": {"a": 8.608, "b": 9.27, "c": 14.909}, "sites": [["Sr", "8f", 0.25, 0.25, 0.25], ["Sr", "8h", 0, 0.2482, 0], ["Ag", "8i", 0, 0, 0.329], ["Ge", "16n", 0.2443, 0, 0.0829], ["Si", "8i", 0, 0, 0.1627]], "relaxed_in": "r²SCAN", "starting_structure": "a calculated one from the Open Quantum Materials Database"}, "values": {"sites": {"Sr1": {"Vzz_1e21_V_per_m2": -0.29, "asymmetry": 0.75, "isotope": "87Sr", "quadrupole_coupling_size_MHz": 2.16, "highest_NQR_line_MHz": 0.343}, "Sr2": {"Vzz_1e21_V_per_m2": -0.57, "asymmetry": 0.57, "isotope": "87Sr", "quadrupole_coupling_size_MHz": 4.19, "highest_NQR_line_MHz": 0.679}, "Ag": {"Vzz_1e21_V_per_m2": 13.2, "asymmetry": 0.23}, "Ge": {"Vzz_1e21_V_per_m2": 5.09, "asymmetry": 0.28, "Vzz_axis": "at 40° to its shortest bond (to Si)", "isotope": "73Ge", "quadrupole_coupling_size_MHz": 24.1, "highest_NQR_line_MHz": 3.99}, "Si": {"Vzz_1e21_V_per_m2": 2.16, "asymmetry": 0.32}}}, "ground_state": {"method": "r²SCAN", "program": "dft", "energy_above_hull_meV_per_atom": 3, "magnetic_order": "none"}, "notes_on_the_results": {"notes": ["By Löwdin's projections, Ge's p orbital along the axis of Vzz holds 0.86 electrons, and the two across it 1.11 each on average. These counts move charge from anions to cations, so they compare only between sites with like neighbours, and to about 0.03 electron. In our tests such counts followed large changes of a gradient, but not always those of about 10%.", "At Sr1, Sr2, Ag and Si, a coarser mesh of k-points may change the gradient by up to a quarter, or by 0.04 × 10²¹ V/m² where it is small."]}, "run_times": {"this_property": ["r²SCAN single point with electric field gradients (12 atoms, 600 k-points): 13 s on 16 vCPUs (AMD EPYC).", "r²SCAN single point with electric field gradients (12 atoms, 288 k-points): 25 s on 4 vCPUs (AMD EPYC).", "r²SCAN single point (12 atoms, 288 k-points): 44 s on 4 vCPUs (AMD EPYC).", "Together these used 8.1 vCPU-minutes."]}}